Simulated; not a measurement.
{"formula": "Y5SeS4", "space_group": "C2/m", "property": "electric field gradients and quadrupole couplings", "method": {"name": "r²SCAN", "program": "dft", "known_error": "In our tests on 74 crystals, 83 quadrupole couplings of various elements lay typically 10% from the measured ones, and within 25% four times in five, though small ones can be far off."}, "notes": ["The gradients are for atoms at rest. Vzz is the tensor's principal value of largest size. A coupling is the size of eQVzz/h, for the isotope's tabulated quadrupole moment Q (Stone, IAEA, INDC(NDS)-0833, 2021). A site's number counts its element's sites in the structure's order."], "caution": "Some of these results are doubtful; see the notes after them.", "values": {"sites": {"Y1": {"Vzz_1e21_V_per_m2": -0.5, "asymmetry": 0.85}, "Y2": {"Vzz_1e21_V_per_m2": 0.33, "asymmetry": 0.06}, "Y3": {"Vzz_1e21_V_per_m2": 0.22, "asymmetry": 0.78}, "Se": {"Vzz_1e21_V_per_m2": 1.32, "asymmetry": 0.04}, "S1": {"Vzz_1e21_V_per_m2": 0.68, "asymmetry": 0.22, "Vzz_axis": "at 76° to its shortest bond (to Y)", "isotope": "33S", "quadrupole_coupling_size_MHz": 1.14, "highest_NQR_line_MHz": 0.576}, "S2": {"Vzz_1e21_V_per_m2": -0.51, "asymmetry": 0.05, "Vzz_axis": "at 29° to its shortest bond (to Y)", "isotope": "33S", "quadrupole_coupling_size_MHz": 0.855, "highest_NQR_line_MHz": 0.428}}}, "structure": {"cell": {"a": 13.079, "b": 3.938, "c": 9.663, "beta": 119.55}, "sites": [["Y", "2a", 0, 0, 0], ["Y", "4i", 0.2064, 0, 0.8081], ["Y", "4i", 0.3915, 0, 0.6049], ["Se", "2c", 0, 0, 0.5], ["S", "4i", 0.2022, 0, 0.2967], ["S", "4i", 0.4028, 0, 0.104]], "relaxed_in": "r²SCAN", "starting_structure": "a calculated one from the Alexandria database"}, "ground_state": {"method": "r²SCAN", "program": "dft", "energy_above_hull_meV_per_atom": 11, "magnetic_order": "none"}, "notes_on_the_results": {"notes": ["By Löwdin's projections, S1's p orbital along the axis of Vzz holds 1.56 electrons, and the two across it 1.57 each on average; S2's p orbital along the axis of Vzz holds 1.58 electrons, and the two across it 1.58 each on average. These counts move charge from anions to cations, so they compare only between sites with like neighbours, and to about 0.03 electron. In our tests an imbalance of under 0.2 electron followed the gradient poorly.", "At Y1, Y2, Y3 and Se, a coarser mesh of k-points may change the gradient by up to a quarter, or by 0.04 × 10²¹ V/m² where it is small.", "Where the asymmetry is near 1, Vzz's sign and axis say little."]}, "run_times": {"this_property": ["r²SCAN single point with electric field gradients, 2 runs (10 atoms): 17 s (864 k-points) and 28 s (2,100 k-points) on 16 vCPUs (AMD EPYC).", "r²SCAN single point (10 atoms, 432 k-points): 15 s on 16 vCPUs (AMD EPYC).", "Together these used 16 vCPU-minutes."]}}